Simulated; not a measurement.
{"formula": "K2CuPt2O6", "space_group": "C2/m", "property": "relaxed structure and formation energy", "method": {"name": "r²SCAN+U (U = 3 eV on Cu)", "program": "our DFT code", "known_error": "On oxides, oxysalts and halides of mono- and divalent Cu in our tests, each left out of the fit of its elements' energies, it missed measured formation enthalpies by 0.02 eV per atom on average. Its competing phases and elements may have used any of our builds. Put on one zero, their energies agreed within 0.13 meV per atom in nine of ten, but about one magnetic run in fifty ended in another state."}, "notes": ["A learned potential took the relaxation's first steps, and DFT finished it. No distortion of lower symmetry was looked for, except any that an order of spins or orbitals brings, so the crystal may be unstable against one.", "The values with spin–orbit coupling rest on a further run, with no atom moved and the spins started along c. All the others leave it out. In our tests on six compounds, our DFT code and VASP differed by 0.01 eV per atom on average in the coupling's effect on the formation energy.", "The hull is built from a list of measured and predicted phases of these elements, in the same method. Most of those were relaxed by a learned potential and then loosely by DFT, which in a few left the potential's cell as it was.", "The energies of the metals with a U, and of O₂, F₂ and Cl₂, each have a shift that is fitted to measured formation enthalpies.", "A label such as O1 counts that element's sites, in the structure's order.", "The formation energy is relative to bcc K, Cu's fitted energy, fcc Pt and O₂'s fitted energy.", "Our list of phases has no other structure of this formula, so none was compared.", "In our tests on ten oxides and oxychlorides of divalent Cu, the gap in r²SCAN with a U missed measured ones by 0.4 eV on average, and was from 1.0 too narrow to 0.4 too wide.", "r²SCAN+U can choose the wrong magnetic order, or give one to a crystal that really has none.", "Where Cu is beyond divalent, the gap and the moments can be false: r²SCAN with a U gave both to LaCuO₃, whose films are paramagnetic metals (Wang et al., arXiv:2504.07369, 2025)."], "caution": "Some of these results are doubtful; see the notes after them.", "structure": {"cell": {"a": 5.311, "b": 9.559, "c": 6.248, "beta": 105.86}, "sites": [["K", "4g", 0, 0.1596, 0], ["Cu", "2c", 0, 0, 0.5], ["Pt", "4h", 0, 0.3341, 0.5], ["O", "4i", 0.2776, 0, 0.3416], ["O", "8j", 0.2242, 0.177, 0.6695]], "relaxed_in": "r²SCAN+U (U = 3 eV on Cu)", "before_relaxation": {"source": "a calculated one from the Alexandria database", "space_group": "C2/m", "cell": {"a": 5.403, "b": 9.748, "c": 6.289, "beta": 105.87}, "sites": [["K", "4g", 0, 0.1592, 0], ["Cu", "2c", 0, 0, 0.5], ["Pt", "4h", 0, 0.3341, 0.5], ["O", "4i", 0.2776, 0, 0.3439], ["O", "8j", 0.2232, 0.1777, 0.669]]}}, "values": {"formation_energy_eV_per_atom": -1.125, "energy_above_hull_meV_per_atom": 0, "band_gap_eV": 1.71, "gap_is_direct": true, "least_direct_gap_eV": 1.71, "density_g_per_cm3": 6.83, "volume_Å3_per_atom": 13.87, "magnetic_order": "ferromagnetic", "kind_of_order_is_decided_in_this_method": false, "net_moment_μB_per_formula_unit": 1.0, "formation_energy_with_spin_orbit_eV_per_atom": -1.14, "band_gap_with_spin_orbit_eV": 1.69, "dimensions_of_bonding": 3, "is_polar": false, "nearest_neighbours_Å": {"Cu–O": 1.99, "Pt–O": 2.03, "K–O": 2.66}, "neighbours": {"K": "6 O (2 at 2.66, 2 at 2.68 and 2 at 2.71 Å)", "Cu": "6 O (2 at 1.99 and 4 at 2.17 Å) [CuO₆ octahedron, angles 78 to 102°]", "Pt": "6 O (4 at 2.03 and 2 at 2.06 Å) [PtO₆ octahedron, angles 79 to 101°]", "O1": "1 Cu at 1.99 Å, 2 Pt at 2.06 Å and 2 K at 2.71 Å", "O2": "2 Pt at 2.03 Å, 1 Cu at 2.17 Å and 2 K at 2.66 and 2.68 Å"}, "shortest_distances_of_other_pairs_Å": {"K–K": 3.05, "Cu–Pt": 3.09, "Pt–Pt": 3.1, "K–Cu": 3.48, "K–Pt": 3.5}, "lowest_mixture_of_other_formulas": [{"formula": "K2Pt3O7", "space_group": "Pnma", "share_of_atoms": 0.545, "formation_energy_eV_per_atom": -1.087, "structure_is_by_analogy": true}, {"formula": "K2PtO3", "space_group": "P6_3/mcm", "share_of_atoms": 0.273, "formation_energy_eV_per_atom": -1.307, "structure_is_by_analogy": true}, {"formula": "CuO", "space_group": "C2/c", "share_of_atoms": 0.182, "formation_energy_eV_per_atom": -0.813, "structure_is_from": "the Materials Project"}], "energy_above_that_mixture_meV_per_atom": -28}, "notes_on_the_results": {"notes": ["Another state ties with parallel spins, which are shown by convention.", "The lowest orders that were compared lie within 1 meV per magnetic atom of each other, so in this method the crystal would order only below about 10 K, if at all, unless other pairs of spins couple more strongly.", "Through its 6 O, Cu shares edges with 6 Pt. Through its 6 O, Pt shares edges with 3 Cu and 3 Pt. That count leaves out K.", "The relaxed crystal is itself among the listed phases, one from Alexandria.", "The magnetic order is undecided, since the lowest states are too close to rank with confidence.", "The gap depends on the order: in r²SCAN+U and on the same k-points, another state, with opposed spins and no net moment, has a gap that is 0.12 eV wider.", "Occupations of the d shells' natural orbitals, out of 1 for each spin, with U = 3 eV on Cu: Cu, majority 1.00 × 4, 0.99 and minority 1.00 × 4, 0.32.", "The electrons with a U may settle in several states, and this is the lowest that a search found in this cell.", "The band gap is direct, at a point near k = (0.57, 0, −0.53). Both edges of the gap belong to the minority spin. The valence bands are as high at a point near k = (0.6, 0.01, −0.63), to within 0.01 eV. Here k is in the reciprocal axes of the conventional cell."]}, "run_times": {"relaxation_and_ground_state": ["The learned potential PET-MAD, first guess at the structure, which DFT may not use (11 atoms): 13 s on 4 vCPUs (AMD EPYC).", "Our DFT code, r²SCAN+U single point, 9 runs (11 atoms): from 9 s (40 k-points, spin-polarised, light settings) to 19 s (80 k-points, spin-polarised) on 4 vCPUs (Intel Xeon), summing to 2.1 min.", "Our DFT code, r²SCAN+U single point, 7 runs (spin-polarised): from 11 s (22 atoms, 40 k-points, light settings) to 33 s (22 atoms, 120 k-points) on 16 vCPUs (Intel Xeon), summing to 2.1 min.", "Our DFT code, r²SCAN+U search for the lowest filling of the orbitals, 2 runs (11 atoms, 18 k-points, spin-polarised, light settings): 13 to 22 s each on 4 vCPUs (Intel Xeon).", "Our DFT code, r²SCAN+U relaxation (11 atoms, 80 k-points, spin-polarised, 6 steps): 12 s on 16 vCPUs (Intel Xeon).", "Our DFT code, r²SCAN+U single point with band energies, 3 runs (11 atoms, 240 k-points, spin-polarised): from 6 s (bands at 28 k-points) to 42 s (bands at 118 k-points) on 16 vCPUs, summing to 63 s.", "Our DFT code, r²SCAN+U single point with band energies (11 atoms, 45 k-points, bands at 16 k-points, spin-polarised): 19 s on 4 vCPUs (Intel Xeon).", "Our DFT code, r²SCAN+U+SOC single point with band energies (11 atoms, 45 k-points, bands at 16 k-points): 8 s on 16 vCPUs (AMD EPYC).", "Together these used 68 vCPU-minutes."]}}